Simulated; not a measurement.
{"formula": "AgInTe2", "space_group": "I-42d", "property": "point defect", "of": {"defect": "interstitial In"}, "method": {"name": "r²SCAN+rVV10 supercell at one k-point, searched from several starting structures in PBEsol, corrected for its size, and set against HSE06's band edges", "program": "VASP 6.6.1, with our DFT code for the band edges and the permittivity, and pydefect 0.10.1 for the correction", "known_error": "This sort of defect wasn't checked systematically, but donors' levels deeper than 0.1 eV were 0.4 eV from measured ones on average, and anion vacancies' 0.6 eV; formation energies were 0.5 eV off for Schottky and Frenkel pairs, nearly all in halides, and a like calculation of neutral oxygen vacancies was 0.8 eV off."}, "notes": ["Charges from +3 to −1 were calculated, in a supercell of 48 atoms whose images lie 12.1 Å apart. There, at one mean-value k-point, away from Γ, VASP relaxed 22 defect structures with PBEsol, and then, with r²SCAN+rVV10, the best at each charge that the defect held. A relaxation stops, often at its first step in the second functional, once it is predicted to gain under 4 meV more in the first or 8 meV in the second, and that gain is counted. One that runs out of steps may have up to 50 meV left. The size correction (after Kumagai and Oba) uses a static permittivity of 11.9 to 12.6 by axis.", "Each charge's spin was chosen in PBEsol, at a k-point that splits degenerate levels, so a higher one may be the true one.", "The remaining notes are on the crystal's structure and ground state.", "r²SCAN+rVV10 puts Cu's and Ag's filled d levels too high, so such a compound's gap is typically 0.6 to 1.1 eV too narrow, and can close.", "With spin–orbit coupling a gap in r²SCAN+rVV10 is usually too narrow, so it needn't be nearer the real one than the gap without."], "caution": "Some of these results are doubtful; see the notes after them.", "structure": {"cell": {"a": 6.476, "c": 12.758}, "sites": [["Ag", "4a", 0, 0, 0], ["In", "4b", 0, 0, 0.5], ["Te", "8d", 0.2457, 0.25, 0.125]], "relaxed_in": "r²SCAN+rVV10", "starting_structure": "a measured one from the Crystallography Open Database"}, "values": {"host_band_gap_eV": 0.99, "stable_charges": [3, 1, 0], "transition_levels": [{"charges": "+3/+1", "above_valence_band_eV": 0.34, "below_conduction_band_eV": 0.65}, {"charges": "+1/0", "above_valence_band_eV": 0.98, "below_conduction_band_eV": 0.01, "kind": "shallow donor"}], "formation_energy_with_fermi_level_at_valence_band_top_eV": {"+3": 0.36, "+1": 1.05, "0": 2.03, "-1": 3.27}, "formation_energy_with_fermi_level_in_mid_gap_eV": 1.54, "growth_for_these_energies": {"favours_the_defect": "most", "chemical_potentials_from_elements_at_0_K_eV": {"In": -0.45}, "in_equilibrium_with": ["elemental Ag", "solid InTe (structure by analogy)"]}, "opposite_growth": {"chemical_potentials_from_elements_at_0_K_eV": {"In": -1.18}, "in_equilibrium_with": ["elemental Te", "solid Ag₂Te from our own calculations"], "adds_to_formation_energy_eV": 0.73}}, "ground_state": {"method": "r²SCAN+rVV10", "program": "our DFT code", "energy_above_hull_meV_per_atom": 0, "magnetic_order": "none"}, "notes_on_the_results": {"notes": ["Aligned by the mean electrostatic potential, HSE06's valence-band top lies 0.27 eV below r²SCAN+rVV10's, and its conduction-band bottom 0.18 eV above r²SCAN+rVV10's, whose gap is 0.54 eV with the supercell's settings. These values leave out spin–orbit coupling, which narrows the ground state's gap by 0.19 eV. Unless it is said below, a deep level stays put while those edges move, so its depth changes by that edge's shift.", "The level (+3/+1) takes more than one electron at once (negative U), and there the charge +2 lies 0.21 eV higher with its electron self-trapped (and its self-interaction taken out). The level (+1/0) is shallow: no deeper state of its electron was found by a search that began in PBEsol, and a hydrogen-like model with a calculated band mass of 0.091 free-electron masses binds it by under 0.01 eV. No negative state was found to be stable in the gap (though the crossing (+1/−1) lies only 0.12 eV inside the conduction band).", "At a charge of +3, it has 4 Te at 2.79 to 2.84 Å, and one Ag atom has moved 3.5 Å away from it. At a charge of +1, it has 2 Ag at 2.81 Å, 2 In at 3.07 Å and 5 Te at 3.16 to 3.32 Å.", "At a charge of −1 it or the atoms near it can rearrange, but the best such structure that was found misses being stable by 0.26 eV where it comes nearest: it has 2 Ag at 3.01 to 3.04 Å, 5 Te at 3.04 to 3.55 Å and 2 In at 3.32 to 3.47 Å, and one In atom has moved 2.1 Å away from it.", "From its element at 0 K, whatever else that would form, it costs 0.45 eV less.", "The following capture's numbers are only for information, and aren't settled, since one of its two states is never stable. At a charge of +2 the defect can capture a hole from the valence-band top, which frees 0.55 eV. The atoms then move, and give 0.26 eV to phonons, so the emission peaks at 0.29 eV. Of that relaxation, 0.04 eV is the correction for the cell's size, mostly for the ions' polarisation beyond it. The motion and its forces are only those within the cell. By the forces that set off that motion, the phonons' mean energy is 14 meV, and so the Huang–Rhys factor is 20. That makes the band 0.14 eV wide at half its height in the cold, and 0.28 eV at 300 K. The two states' parabolas cross 0.08 eV up, which is the classical barrier to capture without light. Any error in HSE06's gap passes into these energies. This capture is at the level (+3/+2), 0.55 eV above the valence-band top and 0.44 eV below the conduction-band bottom. That isn't among the levels above, since the state at a charge of +2 misses being stable by 0.21 eV where it comes nearest. In that state the electron traps itself. 29% of its orbital is on one In, with 40% in all on four Te nearby. The In's 4 bonds to Te, of 2.79 to 2.84 Å, lengthen by 0.13 Å.", "At charges of +3, +1 and −1, ten of the structures began with this In exchanged with a nearby Ag. Low-lying results were relaxed at neighbouring charges too. The promising ones were relaxed with r²SCAN+rVV10 too, and were to count only where they lay over 0.05 eV below the best other structure. In VASP's runs with r²SCAN+rVV10, those led to a lower structure than the rest of the search did, by 0.91 eV at +3. At +3 this In has taken the place of one Ag, and lies 0.11 Å from that site. So the defect is there really In on Ag's site, with an interstitial Ag 3.56 Å away. At +3 that Ag has 4 Te at 2.84 to 3.03 Å, 2 Ag at 2.98 Å and 3 In at 3.10 to 3.42 Å. No barrier between the forms was calculated, so a higher one may persist, with other levels. Not every stable charge has that form, and a level between two forms holds only in equilibrium, since the atoms have to change places. The distortions that might trap a carrier at +3 were sought only on the In and the atoms nearest it, which needn't include the displaced Ag. Once this In has the site of one Ag, and that atom lies about 5.0 Å away or more, the two are taken as separate defects, and aren't counted here. In PBEsol such a pair lies below the structure that is counted, by about 0.1 eV at +3, with the Ag 5.6 Å away. So there, and perhaps at other charges, the defect is only metastable. Once it has parted, its energies, levels and stable charges would be those two defects', and not these.", "With the Fermi level at the valence-band top, the formation energy is 0.92 eV at a charge of +2. By these runs that charge is never stable.", "The size correction reaches 1.7 eV, so the energy at a charge of +3 is less sure. Only its likeliest places were calculated, so a lower one may have been missed. Only the nearest neighbours are listed, so longer bonds may be left out."]}, "run_times": {"this_property": ["Our DFT code, r²SCAN single point, 2 runs (8 atoms): 7 s (32 k-points) and 9 s (147 k-points) on 4 vCPUs (Intel Xeon 6975P-C).", "Our DFT code, r²SCAN single point with band energies, 3 runs (8 atoms): from 8 s (5×5×5 k-mesh, bands at 3 k-points) to 17 s (5×5×5 k-mesh, bands at 61 k-points) on 4 vCPUs, summing to 37 s.", "Our DFT code, HSE06 single point, 2 runs (8 atoms, 75 k-points): 43 to 45 s each on 16 vCPUs (AMD EPYC).", "Our DFT code, r²SCAN DFPT Γ-point phonons, permittivity and Born charges with their ground state (8 atoms, 147 k-points, 147-point k-mesh for the density and further k-points of its own for the field's response): 68 s on 16 vCPUs (AMD EPYC).", "pydefect, finite-size charge corrections, 33 runs: 1 to 4 s each on 4 vCPUs, summing to 86 s.", "Its runs, timed or not, include those on the perfect crystal, and any on an element, but not those behind its hull of competing phases."]}}